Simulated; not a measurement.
{"formula": "C24H16FeN10Se2", "space_group": "P-1", "property": "Mössbauer parameters", "of": {"nucleus": "57Fe"}, "method": {"name": "r²SCAN+rVV10", "program": "dft", "known_error": "In our tests its isomer shifts missed 37 measured ones by 0.07 mm/s on average, and its splittings were typically a quarter off, but far more in FeSi, FeP and FeSe and where d orbitals are nearly degenerate."}, "notes": ["The parameters are for atoms at rest. Velocities are for the γ ray of 14.41 keV. The splitting has the sign of eQVzz, for the excited level's tabulated quadrupole moment Q of +160 mb (Stone, IAEA, INDC(NDS)-0833, 2021).", "The isomer shift is against α-iron, at room temperature, from the density at the nucleus by a straight line that is fitted to the measured shifts of 37 sites."], "caution": "The crystal's structure or ground state is in some doubt; see the notes after the results.", "values": {"sites": {"Fe": {"isomer_shift_mm_per_s": 0.35, "quadrupole_splitting_mm_per_s": -0.5, "Vzz_1e21_V_per_m2": -2.88, "asymmetry": 0.48, "Vzz_axis": "at 82° to its shortest bond (to N)"}}}, "structure": {"cell": {"a": 8.001, "b": 8.492, "c": 9.146, "alpha": 81.56, "beta": 71.43, "gamma": 74.87}, "sites": [["Fe", "1a", 0, 0, 0], ["C", "2i", 0.0075, 0.8003, 0.7435], ["C", "2i", 0.2309, 0.1687, 0.7273], ["C", "2i", 0.2913, 0.4814, 0.8731], ["C", "2i", 0.3449, 0.3538, 0.9713], ["C", "2i", 0.3557, 0.8337, 0.9854], ["C", "2i", 0.3811, 0.9549, 0.8588], ["C", "2i", 0.3934, 0.1907, 0.6225], ["C", "2i", 0.3987, 0.5126, 0.2674], ["C", "2i", 0.4204, 0.5487, 0.7535], ["C", "2i", 0.4446, 0.9097, 0.363], ["C", "2i", 0.4516, 0.0302, 0.2428], ["C", "2i", 0.4691, 0.71, 0.0512], ["N", "2i", 0.0034, 0.1343, 0.1484], ["N", "2i", 0.1745, 0.7137, 0.178], ["N", "2i", 0.1827, 0.8297, 0.0661], ["N", "2i", 0.2222, 0.0541, 0.845], ["N", "2i", 0.348, 0.6408, 0.1703], ["H", "2i", 0.1033, 0.2456, 0.7179], ["H", "2i", 0.1488, 0.5319, 0.8862], ["H", "2i", 0.2469, 0.3018, 0.0632], ["H", "2i", 0.289, 0.468, 0.3522], ["H", "2i", 0.3149, 0.8956, 0.4427], ["H", "2i", 0.3286, 0.1127, 0.2288], ["H", "2i", 0.3754, 0.6498, 0.6776], ["H", "2i", 0.3892, 0.2873, 0.5316], ["Se", "2i", 0.02, 0.6969, 0.5834]], "relaxed_in": "r²SCAN+rVV10", "starting_structure": "a measured one from the Crystallography Open Database"}, "ground_state": {"method": "r²SCAN+rVV10", "program": "dft", "energy_above_hull_meV_per_atom": 263, "magnetic_order": "none"}, "notes_on_the_results": {"notes": ["By Löwdin's projections, Fe's d orbitals hold 6.61 electrons, and dxy + dx²−y² − (dxz + dyz)/2 − dz² is −0.19, with z along the axis of Vzz. These counts move charge from anions to cations, so they compare only between sites with like neighbours, and to about 0.03 electron. A positive imbalance makes Vzz more positive, but uneven p orbitals, which aren't counted, often outweigh it.", "The remaining notes are on the crystal's structure and ground state.", "In our tests on crystals of molecules, so narrow a gap in r²SCAN+rVV10 was typically 40 to 50% narrower than HSE06's."]}, "run_times": {"this_property": ["r²SCAN+rVV10 single point with electric field gradients (53 atoms, 80 k-points): 57 s on 16 vCPUs (Intel Xeon).", "r²SCAN+rVV10 single point (53 atoms, 80 k-points): 81 s on 16 vCPUs (Intel Xeon).", "Together these used 37 vCPU-minutes."]}}